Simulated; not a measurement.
{"formula": "Nb3MoO8", "space_group": "Cm", "property": "surface energy and work function", "of": {"face": "(0 1 0)", "termination": "Nb3MoO8, with Nb3MoO8 at 2.04 Å beneath it as cut"}, "method": {"name": "r²SCAN on a slab", "program": "dft", "known_error": "In our r²SCAN tests on four faces of Fe and Ni, work functions were 0.25 to 1.0 eV too low, and Fe's mean surface energy matched measurement; other magnets' are untested."}, "notes": ["Those differ slightly, which adds to the error of any difference between the runs, and can by itself fail a check.", "The slab was started in the crystal's magnetic order, and no other was tried at the face.", "The surface stress is rough: in our test on one face of a metal, it went from 0.8 to 1.9 N/m with the mesh and the thickness.", "The moments are sizes, for each element's outermost atoms, however deep those lie. Each is within a sphere whose radius is about 0.4 of its atom's shortest bond, so a change in that bond at the face changes the value by that alone.", "The cut breaks 7.7 Nb–O (2.04 to 2.07 Å) and 2.6 Mo–O (2.08 Å) bonds per nm², for the two new faces together.", "The slab's atoms weren't shaken in DFT, so any distortion that orders the orbitals at the face may have been missed. In our tests with a U on six faces whose ions have a choice of orbitals, shaking lowered two surface energies, by 12 and 23%.", "The slab is bare and stoichiometric. A learned potential (PET-OMat) chose its cut and starting positions, from which r²SCAN relaxed it, with its middle held. A reconstruction may have been missed, and no other thickness was tried.", "The remaining notes are on the crystal's structure and ground state.", "Without a U, r²SCAN can turn an insulating oxide or halide with moments into a metal.", "r²SCAN can give a metal moments that are too large, or that the real one lacks, and can choose the wrong order."], "caution": "Some of these results are doubtful; see the notes after them.", "structure": {"cell": {"a": 12.126, "b": 4.079, "c": 6.703, "beta": 106.04}, "sites": [["Nb", "2a", 0, 0, 0], ["Nb", "2a", 0.1109, 0, 0.5876], ["Nb", "2a", 0.3217, 0, 0.0085], ["Mo", "2a", 0.4299, 0, 0.5947], ["O", "2a", 0.0657, 0, 0.2823], ["O", "2a", 0.1503, 0, 0.9195], ["O", "2a", 0.2759, 0, 0.6683], ["O", "2a", 0.3654, 0, 0.2918], ["O", "2a", 0.4871, 0, 0.9464], ["O", "2a", 0.6031, 0, 0.5834], ["O", "2a", 0.8267, 0, 0.9848], ["O", "2a", 0.95, 0, 0.6537]], "relaxed_in": "r²SCAN", "starting_structure": "a calculated one from the Alexandria database", "slab": {"atoms": 72, "thickness_A": 12.2, "surface_cell": {"a": 6.7, "b": 12.13, "gamma": 106.1}}}, "values": {"surface_energy_J_per_m2": 0.77, "work_function_eV": 3.69, "tensile_surface_stress_averaged_over_directions_N_per_m": 1.2, "outer_atoms_move_out_from_slab_middle_A": {"O": {"least": -0.22, "greatest": 0.42}, "Nb": -0.15, "Mo": -0.09}, "moment_within_spheres_of_topmost_atoms_μB": {"Mo": 1.51}, "their_moment_within_spheres_in_the_crystal_μB": {"Mo": 1.25}}, "ground_state": {"method": "r²SCAN", "program": "dft", "energy_above_hull_meV_per_atom": 131, "magnetic_order": "ferromagnetic"}, "notes_on_the_results": {"notes": ["Relaxed in a learned potential, the crystal itself gains a little by distorting, which may have lowered this surface energy by up to 0.05 J/m².", "The slab has a gap of 0.13 eV, at whose middle the Fermi level is taken.", "In r²SCAN+U (U = 2.7 eV on Mo) the crystal has a gap of 0.38 eV. Here it's relaxed and cut without the U, which our slabs keep only for closed shells, or for magnets with a clear gap. The slab's d or f electrons may still have settled in other orbitals than the crystal's, which isn't checked directly."]}, "run_times": {"this_property": ["The learned potential PET-OMat, first guess at the structure, which DFT may not use (12 atoms): 8 s on 4 vCPUs (Intel Xeon).", "The learned potential PET-OMat, screening and relaxations of candidate slabs, 3 runs (at most 96 atoms): from 52 s (1 face) to 6.9 min (15 faces) on 16 vCPUs (AMD EPYC), summing to 9.3 min.", "r²SCAN relaxation in a fixed cell, 4 runs (spin-polarised, cell with vacuum): from 75 s (24 atoms, 54 k-points, 11 steps) to 4.0 min (48 atoms, 30 k-points, 11 steps) on 16 vCPUs (AMD EPYC), summing to 8.4 min.", "r²SCAN single point, 7 runs (spin-polarised): from 67 s (12 atoms, 2,156 k-points) to 2.4 min (24 atoms, 756 k-points) on 16 vCPUs (AMD EPYC), summing to 12 min.", "r²SCAN relaxation in a fixed cell (72 atoms, 18 k-points, spin-polarised, cell with vacuum, 19 steps): 92 min on 16 vCPUs (AMD EPYC).", "r²SCAN single point (72 atoms, 45 k-points, spin-polarised, cell with vacuum): 42 min on 16 vCPUs (AMD EPYC).", "r²SCAN single point with band energies (72 atoms, 45 k-points, bands at 17 k-points, spin-polarised, cell with vacuum): 52 min on 16 vCPUs (AMD EPYC).", "Together these used 57 vCPU-hours.", "These runs were for 4 cuts of its faces together."]}}